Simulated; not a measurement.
{"formula": "TiNb2Te6", "space_group": "C2/m", "property": "band gap", "method": {"name": "HSE06, without phonons or spin–orbit coupling", "program": "dft", "known_error": "In our tests HSE06 left no gap in two magnets that are measured to have one of about 1 eV or more."}, "notes": ["The calculation keeps the crystal's symmetry, so it could miss a gap that needs orbitals or charges to order, or atoms to pair.", "Spin–orbit coupling, which is left out, can open a gap in a partly filled 4d or 5d shell.", "An atomic sphere holds only a third to three quarters of a 4d or 5d ion's spin."], "caution": "Some of these results are doubtful; see the notes after them.", "values": {"band_gap_eV": 0.0, "sizes_of_the_largest_moments_within_atomic_spheres_μB": {"Nb": 0.6}}, "structure": {"cell": {"a": 14.992, "b": 3.722, "c": 9.413, "beta": 110.95}, "sites": [["Ti", "2a", 0, 0, 0], ["Nb", "4i", 0.3254, 0, 0.6518], ["Te", "4i", 0.0261, 0, 0.3068], ["Te", "4i", 0.3146, 0, 0.3524], ["Te", "4i", 0.3595, 0, 0.9713]], "relaxed_in": "r²SCAN+rVV10", "starting_structure": "a calculated one from the Alexandria database"}, "ground_state": {"method": "r²SCAN+rVV10", "program": "dft", "energy_above_hull_meV_per_atom": 23, "band_gap_eV": 0.0, "band_gap_with_spin_orbit_eV": 0.0, "magnetic_order": "ferromagnetic", "kind_of_order_is_decided_in_this_method": false}, "notes_on_the_results": {"notes": ["Neither spin has a gap at the Fermi level in HSE06.", "HSE06's run for the gap ends with other moments than the ground state's: the net moment per formula unit goes from 1.21 to 1.61 μB.", "The remaining notes are on the crystal's structure and ground state.", "The magnetic order is undecided, since the lowest states are too close to rank with confidence. DFT often gives a metal weak moments that the real one lacks, so this one's may not be real."]}, "run_times": {"this_property": ["HSE06 single point with band energies, 2 runs (9 atoms, 60 k-points, bands at 12 k-points, spin-polarised): 72 to 99 s each on 16 vCPUs (AMD EPYC).", "PBEsol+U single point, 6 runs (9 atoms, 15 k-points, spin-polarised): 4 to 15 s each on 4 vCPUs, summing to 41 s.", "PBEsol+U search for the lowest filling of the orbitals (9 atoms, 15 k-points, spin-polarised, light settings): 1.8 min on 4 vCPUs (Intel Xeon Platinum 8259CL).", "Together these used 56 vCPU-minutes."]}}